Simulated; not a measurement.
{"formula": "Ti2PdAl", "space_group": "P4/mmm", "property": "magnetic moments under pressure", "method": {"name": "r²SCAN, from cells of slightly less and more volume with the shape and atoms relaxed, at 0 K", "program": "dft", "known_error": "In our tests of r²SCAN on three strongly magnetic metals, the net moment's fall with pressure was within 12% of the measured one in two of them, but three times too small in YFe₂, and in 29 crystals whose d ln m/d ln V was 1 or more, another meta-GGA found no magnetic order in half, and typically differed by a factor of two in the rest."}, "notes": ["The remaining notes are on the crystal's structure and ground state.", "r²SCAN can give a metal moments that are too large, or that the real one lacks, and can choose the wrong order."], "values": {"log_moment_slope_with_log_volume": 0.81, "hydrostatic_bulk_modulus_GPa": 138}, "structure": {"cell": {"a": 3.888, "c": 4.165}, "sites": [["Ti", "2e", 0, 0.5, 0.5], ["Pd", "1a", 0, 0, 0], ["Al", "1c", 0.5, 0.5, 0]], "relaxed_in": "r²SCAN", "starting_structure": "a calculated one from the Alexandria database"}, "ground_state": {"method": "r²SCAN", "program": "dft", "energy_above_hull_meV_per_atom": 6, "magnetic_order": "antiferromagnetic"}, "notes_on_the_results": {"notes": ["With 2% less and more volume (steps of 0.02 in ln V), and the shape and atoms relaxed, in the same magnetic order, the pressure changes by +2.87 and −2.64 GPa, which is a bulk modulus of 138 GPa. Each 1% of volume changes a by 0.38% and c by 0.24%.", "The integral of the spin density's size, which is 0.46 μB per atom, changes by −1.62% when squeezed and by +1.64% when stretched, so d ln m/d ln V is 0.81."]}, "run_times": {"this_property": ["r²SCAN relaxation in a fixed cell, 5 runs (8 atoms, 648 k-points, spin-polarised, 1 step): 8 to 22 s each on 16 vCPUs, summing to 67 s."]}}